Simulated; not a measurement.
{"formula": "YbPuRu2", "space_group": "R-3m", "property": "optical response and colour of a metal", "method": {"name": "r²SCAN", "program": "dft", "known_error": "In our tests on 21 metals, its reflectance near 633 nm missed the measured one by 4 percentage points in the median, but by 19 to 28 in copper, TiN and AuAl₂, and in an earlier test by 38 in VN."}, "notes": ["The spectrum is that of independent particles, without local fields or spin–orbit coupling. The free electrons' damping isn't calculated, but taken as 0.1 eV. The transitions between bands are smeared by 0.1 eV, and their lifetimes, which would smooth peaks and dips, are left out.", "A reflectance is a flat surface's at normal incidence, and the colour is that of its mirror reflection in daylight. They and ε are means over polarisations. The film is free-standing and has that mean ε, and the sunlight is AM1.5G. The sphere is far smaller than the wavelength, and a value for a range is a mean over photon energy.", "These are the figures of the magnetic order that is given, and can change much with that order. The plasma energy and colour can be far off if the moments are false. Correlation, which makes the electrons of a narrow f band heavier, is left out, so the real plasma energies are probably lower. r²SCAN misplaces the f levels of Yb and Pu, so the transitions from or to them are unreliable.", "The lowest plasmon is taken as the first energy at which ε₁ rises through zero with an ε₂ under 2, or under 5 if that zero is sharp. The strongest peak of energy loss can lie far higher. Over 8 eV ε₁ often grazes zero, so the plasmon can be many eV wide, and another zero could have counted. Its energy hasn't been tested against measurement.", "The remaining notes are on the crystal's structure and ground state.", "r²SCAN binds trivalent Yb too weakly, by about 0.6 eV for each Yb atom beyond its usual error, and divalent YbCl₂ by 0.4, in our tests against measurement. It also puts Yb's filled 4f levels too high, which narrows the gap of a compound of divalent Yb or closes it.", "A partly filled 5f shell has several states in r²SCAN, and a calculation can end in one that is up to 0.1 eV per atom above the lowest, with another gap and another ranking of the magnetic orders. In our tests, r²SCAN's volumes for metals with moments on plutonium ran from 6% too small to 10% too large.", "The ground state's moments on plutonium are the spins alone, without the orbital moments that spin–orbit coupling brings. The real moments on plutonium, and their order, may be quite different, and in many such metals they vanish.", "Spin–orbit coupling, which is left out, splits the 5f bands of plutonium, and DFT can miss strong correlation in them, so the real states at the Fermi level may be quite different.", "r²SCAN can give a metal moments that are too large, or that the real one lacks, and can choose the wrong order."], "values": {"unscreened_plasma_energy_of_free_electrons_eV": 3.83, "least_unscreened_plasma_energy_over_polarisations_eV": 3.69, "polarisation_of_plasmon_and_onset": "along c", "lowest_plasmon_eV": 16.14, "interband_onset_eV": null, "reflectance_percent": {"450 nm": 54, "550 nm": 52, "633 nm": 51, "650 nm": 51}, "permittivity_at_633_nm": {"ε1": 6.1, "ε2": 21}, "interband_ε2": {"0.5 eV": 51, "0.75 eV": 39, "1 eV": 39, "1.25 eV": 34, "1.5 eV": 26, "2 eV": 21, "3 eV": 19, "5 eV": 10}, "colour_CIELAB": {"L*": 77, "a*": 0, "b*": -1, "C*": 1}, "sunlight_absorbed_by_an_opaque_piece_percent": 43, "daylight_through_a_10_nm_film_percent": 20, "width_of_hyperbolic_range_eV": 0.0, "absorption_of_a_small_sphere_in_water_um2_per_um3": {"400 to 700 nm": 12, "700 to 1350 nm": 4.9}, "mean_interband_ε2_from_800_to_2500_nm": 37}, "structure": {"cell": {"a": 5.014, "c": 10.705}, "sites": [["Yb", "3a", 0, 0, 0], ["Pu", "3b", 0, 0, 0.5], ["Ru", "6c", 0, 0, 0.2755]], "relaxed_in": "r²SCAN", "starting_structure": "a calculated one from the Alexandria database"}, "ground_state": {"method": "r²SCAN", "program": "dft", "energy_above_hull_meV_per_atom": 0, "magnetic_order": "ferrimagnetic"}, "notes_on_the_results": {"notes": ["The free electrons' plasma energy is 3.83 eV (3.7 across c and 4.1 along c). The plasmon is given for light polarised along c, where the crystal conducts best. That polarisation's ε₁ first rises through zero at 0.63 eV, but with an ε₂ of 48 that is too damped to count as a plasmon. The lowest zero that is sharp, or has little loss, is the plasmon at 16.14 eV.", "For light polarised along c, the ε₂ of the transitions between bands is already over 1 at 0.3 eV, the lowest energy that is looked at, so no onset is given. A clear window, in which it stays under 1 just above the plasmon, is looked for only where the plasmon lies under 5 eV.", "The absorption of a small sphere of it in water has no strong, clear peak between 0.5 and 5 eV, but rises to 52 μm² per μm³ by 5 eV. The sphere's plasmon needs ε₁ near −3.5 and a small ε₂.", "From 3.11 eV to 3.82 eV, ε₁ is negative for one polarisation and positive for another, and that is the widest of several such stretches. But to count as hyperbolic it has to be larger in size than ε₂ in both, and no such range is 0.05 eV wide. Within that stretch it comes nearest at 3.60 eV, where ε is 0.89 + 12i across c and −4.2 + 21i along c."]}, "run_times": {"this_property": ["r²SCAN single point with independent-particle optics (4 atoms, 15×15×15 k-mesh, 51 empty bands, k·p interpolation between the k-points, spin-polarised): 3.5 min on 32 vCPUs (AMD EPYC)."]}}